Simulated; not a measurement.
{"series": "Single H atoms in oxygen vacancies in amorphous In–Ga–Zn oxides with In:Zn = 2:1", "what_changes": "Ga's share of the cations, and the rate of cooling where the members' names differ in it", "about": "These values are gathered from the members' own records, and the series may have further members that aren't given here. A pair of members is compared in the methods that have both. The methods disagree on it if two put it in opposite orders, each by more than any stated margin, and it's otherwise too close to tell if one is within that margin. Signs are counted likewise. A percentage is null where the mean size is within the margin. Agreement between methods doesn't show that they're right.", "quantities": [{"quantity": "the share of sites that aren't at charge +1 with the Fermi level at the conduction edge, before any hop, in %", "methods_and_checks": ["Plane-wave PAW DFT, in periodic amorphous cells of about 72 metal atoms that a learned potential quenched and r²SCAN relaxed. r²SCAN found the structures, and the hybrids are single points there. DD-PBE0 has 1/ε∞ of exact exchange, and HISS is a double range-separated hybrid. \"HSE06, relaxed\" is no single point, but has each structure converged again in HSE06. At each charge DFT relaxed starting structures about the site, and for a full shell that stayed there a learned potential proposed more. The lowest form at the site was taken, which needn't be the lowest in the cell. Where hops were searched, it then settled, step by step, into any lower minimum that it reaches with its electrons kept, either over less than 0.2 eV or, if that minimum is no hop away, by a way no higher than its lowest hop. Values are for the settled form unless they say otherwise. Only forms with the H on metal were searched, and a hydroxyl beside trapped electrons may lie lower. Further electrons count as the defect's if a metal within 4.2 Å of the H has a good share of them, so their trap may be a new bond beside it. Some starts at −1 moved metals or an O by 1 to 3 Å to make room for one, and how fast such a form arises is unknown. The learned potential followed up only the first round of those starts, and only where that gave a new or lower form. A formation energy has the Fermi level at the conduction edge, counts O from ½O₂ and H from ½H₂ at rest, and has Kumagai and Oba's correction for a charge's images. A level (q/q′) is the Fermi level at which those charges tie. Levels are counted from the same method's conduction edge in the perfect cell, with its atoms at rest, so a negative one is in the gap and a positive one in the band. A site that traps nothing in r²SCAN counts as a donor in the hybrids too, in which no search was made. From each method's conduction edge, 29 levels lay on average 0.57 eV higher in r²SCAN than in the RPA with G₀W₀'s edge, and 0.40 higher in HSE06 (19 and 14% of G₀W₀'s gap). DD-PBE0's and HISS's differed from the RPA's by 2 and 5% of it (root mean squares), though their gaps are 17% wider. In a larger sample r²SCAN's offset from the RPA was about 60% greater in Ga₂O₃ than in In-rich films, and HSE06's 35% (from seven and eight levels), so both probably understate a fall in levels with Ga. Shallow forms may ionise in a larger cell, and are commonest in films with little Ga. We found no measured thermodynamic level or formation energy of this defect in an amorphous film, so those and their trends with composition are unchecked. In crystalline ZnO, r²SCAN makes H on an O site a shallow donor, as is observed. Five of hydrogen's harmonic wavenumbers in crystalline ZnO and In₂O₃ were 5.3% from measured ones in r²SCAN (root mean square, with the stretches' anharmonicity taken out), which just misses our bar of 5%. This defect's two were 8% low and 5% high. HSE06's gap of amorphous InGaZnO₄ is 21% under measured ones, and DD-PBE0's and HISS's are 8 to 9% over."], "members": [{"member": "In:Ga:Zn = 2:0:1, cooled at 30 K/ps", "note": "Of 24 sites.", "r²SCAN": 0.0, "HSE06": 0.0, "DD-PBE0": 0.0, "HISS": 0.0}, {"member": "In:Ga:Zn = 2:1:1, cooled at 10 K/ps", "note": "Of 24 sites.", "r²SCAN": 0.0, "HSE06": 0.0, "DD-PBE0": 8.0, "HISS": 8.0}, {"member": "In:Ga:Zn = 2:3:1, cooled at 10 K/ps", "note": "Of 24 sites.", "r²SCAN": 0.0, "HSE06": 0.0, "HISS": 17.0}]}, {"quantity": "the mean over sites of the level (+1/−1) from the conduction edge, in eV", "methods_and_checks": ["Plane-wave PAW DFT, in periodic amorphous cells of about 72 metal atoms that a learned potential quenched and r²SCAN relaxed. r²SCAN found the structures, and the hybrids are single points there. DD-PBE0 has 1/ε∞ of exact exchange, and HISS is a double range-separated hybrid. \"HSE06, relaxed\" is no single point, but has each structure converged again in HSE06. At each charge DFT relaxed starting structures about the site, and for a full shell that stayed there a learned potential proposed more. The lowest form at the site was taken, which needn't be the lowest in the cell. Where hops were searched, it then settled, step by step, into any lower minimum that it reaches with its electrons kept, either over less than 0.2 eV or, if that minimum is no hop away, by a way no higher than its lowest hop. Values are for the settled form unless they say otherwise. Only forms with the H on metal were searched, and a hydroxyl beside trapped electrons may lie lower. Further electrons count as the defect's if a metal within 4.2 Å of the H has a good share of them, so their trap may be a new bond beside it. Some starts at −1 moved metals or an O by 1 to 3 Å to make room for one, and how fast such a form arises is unknown. The learned potential followed up only the first round of those starts, and only where that gave a new or lower form. A formation energy has the Fermi level at the conduction edge, counts O from ½O₂ and H from ½H₂ at rest, and has Kumagai and Oba's correction for a charge's images. A level (q/q′) is the Fermi level at which those charges tie. Levels are counted from the same method's conduction edge in the perfect cell, with its atoms at rest, so a negative one is in the gap and a positive one in the band. A site that has no such form, as one that traps nothing, has no value. Two sites of a cell that give the same values, as where they lead to one form, count once. The methods share their sites, so they can agree on a difference that is only the sites' scatter, and the margin is only about one standard error of a difference. From each method's conduction edge, 29 levels lay on average 0.57 eV higher in r²SCAN than in the RPA with G₀W₀'s edge, and 0.40 higher in HSE06 (19 and 14% of G₀W₀'s gap). DD-PBE0's and HISS's differed from the RPA's by 2 and 5% of it (root mean squares), though their gaps are 17% wider. In a larger sample r²SCAN's offset from the RPA was about 60% greater in Ga₂O₃ than in In-rich films, and HSE06's 35% (from seven and eight levels), so both probably understate a fall in levels with Ga. Shallow forms may ionise in a larger cell, and are commonest in films with little Ga. We found no measured thermodynamic level or formation energy of this defect in an amorphous film, so those and their trends with composition are unchecked. In crystalline ZnO, r²SCAN makes H on an O site a shallow donor, as is observed. Five of hydrogen's harmonic wavenumbers in crystalline ZnO and In₂O₃ were 5.3% from measured ones in r²SCAN (root mean square, with the stretches' anharmonicity taken out), which just misses our bar of 5%. This defect's two were 8% low and 5% high. HSE06's gap of amorphous InGaZnO₄ is 21% under measured ones, and DD-PBE0's and HISS's are 8 to 9% over."], "members": [{"member": "In:Ga:Zn = 2:0:1, cooled at 30 K/ps", "note": "Over 23 of 24 sites, with a standard error of about 0.05. It leaves out the 1 at which r²SCAN traps nothing, and so is probably too deep for the film as a whole. At 20 of those 23 sites it rests on a form that is shallow in r²SCAN, with a filled level over the conduction edge or within 0.3 eV of it, and half or more of such forms ionised in a larger cell.", "r²SCAN": 1.22, "HSE06": 1.06, "DD-PBE0": 0.78, "HISS": 0.79}, {"member": "In:Ga:Zn = 2:1:1, cooled at 10 K/ps", "note": "Over 22 of 24 sites, with a standard error of about 0.07. At 1 of the film's sites the form at charge −1 lies over 1 eV above another trap that its search found, and such sites raise the mean. At 15 of those 22 sites it rests on a form that is shallow in r²SCAN, with a filled level over the conduction edge or within 0.3 eV of it, and half or more of such forms ionised in a larger cell.", "r²SCAN": 0.94, "HSE06": 0.77, "DD-PBE0": 0.41, "HISS": 0.49, "HSE06, relaxed": 0.72}, {"member": "In:Ga:Zn = 2:3:1, cooled at 10 K/ps", "note": "Over 23 of 24 sites, with a standard error of about 0.05. At 1 of the film's sites the form at charge −1 lies over 1 eV above another trap that its search found, and such sites raise the mean. At 7 of those 23 sites it rests on a form that is shallow in r²SCAN, with a filled level over the conduction edge or within 0.3 eV of it, and half or more of such forms ionised in a larger cell.", "r²SCAN": 0.72, "HSE06": 0.54, "DD-PBE0": 0.13, "HISS": 0.26, "HSE06, relaxed": 0.5}], "agreement": {"margin": 0.09, "all methods": {"on_each_member's_sign": {"agree": 3, "disagree": 0}, "on_each_pair's_order": {"agree": 3, "disagree": 0}}, "HSE06 against r²SCAN": {"on_each_member's_sign": {"agree": 3, "disagree": 0}, "on_each_pair's_order": {"agree": 3, "disagree": 0}, "mean_difference": -0.17, "mean_absolute_difference_as_percent_of_the_mean_size": 17.7, "mean_absolute_difference_in_changes_between_members_as_percent_of_their_mean_size": 4.0}, "DD-PBE0 against r²SCAN": {"on_each_member's_sign": {"agree": 3, "disagree": 0}, "on_each_pair's_order": {"agree": 3, "disagree": 0}, "mean_difference": -0.52, "mean_absolute_difference_as_percent_of_the_mean_size": 54.2, "mean_absolute_difference_in_changes_between_members_as_percent_of_their_mean_size": 30.0}, "HISS against r²SCAN": {"on_each_member's_sign": {"agree": 3, "disagree": 0}, "on_each_pair's_order": {"agree": 3, "disagree": 0}, "mean_difference": -0.447, "mean_absolute_difference_as_percent_of_the_mean_size": 46.5, "mean_absolute_difference_in_changes_between_members_as_percent_of_their_mean_size": 6.0}, "HSE06, relaxed against r²SCAN": {"on_each_member's_sign": {"agree": 2, "disagree": 0}, "on_each_pair's_order": {"agree": 1, "disagree": 0}, "mean_difference": -0.22, "mean_absolute_difference_as_percent_of_the_mean_size": 26.5, "mean_absolute_difference_in_changes_between_members_as_percent_of_their_mean_size": 0.0}}}, {"quantity": "the mean over sites of the level (+1/−1) from the conduction edge once each charge has made the most downhill of its lowest few hops, if any, in eV", "methods_and_checks": ["Plane-wave PAW DFT, in periodic amorphous cells of about 72 metal atoms that a learned potential quenched and r²SCAN relaxed. r²SCAN found the structures, and the hybrids are single points there. DD-PBE0 has 1/ε∞ of exact exchange, and HISS is a double range-separated hybrid. \"HSE06, relaxed\" is no single point, but has each structure converged again in HSE06. At each charge DFT relaxed starting structures about the site, and for a full shell that stayed there a learned potential proposed more. The lowest form at the site was taken, which needn't be the lowest in the cell. Where hops were searched, it then settled, step by step, into any lower minimum that it reaches with its electrons kept, either over less than 0.2 eV or, if that minimum is no hop away, by a way no higher than its lowest hop. Values are for the settled form unless they say otherwise. Only forms with the H on metal were searched, and a hydroxyl beside trapped electrons may lie lower. Further electrons count as the defect's if a metal within 4.2 Å of the H has a good share of them, so their trap may be a new bond beside it. Some starts at −1 moved metals or an O by 1 to 3 Å to make room for one, and how fast such a form arises is unknown. The learned potential followed up only the first round of those starts, and only where that gave a new or lower form. A formation energy has the Fermi level at the conduction edge, counts O from ½O₂ and H from ½H₂ at rest, and has Kumagai and Oba's correction for a charge's images. A level (q/q′) is the Fermi level at which those charges tie. Levels are counted from the same method's conduction edge in the perfect cell, with its atoms at rest, so a negative one is in the gap and a positive one in the band. A site that has no such form, as one that traps nothing, has no value. Two sites of a cell that give the same values, as where they lead to one form, count once. The methods share their sites, so they can agree on a difference that is only the sites' scatter, and the margin is only about one standard error of a difference. From each method's conduction edge, 29 levels lay on average 0.57 eV higher in r²SCAN than in the RPA with G₀W₀'s edge, and 0.40 higher in HSE06 (19 and 14% of G₀W₀'s gap). DD-PBE0's and HISS's differed from the RPA's by 2 and 5% of it (root mean squares), though their gaps are 17% wider. In a larger sample r²SCAN's offset from the RPA was about 60% greater in Ga₂O₃ than in In-rich films, and HSE06's 35% (from seven and eight levels), so both probably understate a fall in levels with Ga. Shallow forms may ionise in a larger cell, and are commonest in films with little Ga. We found no measured thermodynamic level or formation energy of this defect in an amorphous film, so those and their trends with composition are unchecked. In crystalline ZnO, r²SCAN makes H on an O site a shallow donor, as is observed. Five of hydrogen's harmonic wavenumbers in crystalline ZnO and In₂O₃ were 5.3% from measured ones in r²SCAN (root mean square, with the stretches' anharmonicity taken out), which just misses our bar of 5%. This defect's two were 8% low and 5% high. HSE06's gap of amorphous InGaZnO₄ is 21% under measured ones, and DD-PBE0's and HISS's are 8 to 9% over."], "members": [{"member": "In:Ga:Zn = 2:0:1, cooled at 30 K/ps", "note": "Over 23 of 24 sites, with a standard error of about 0.05. It leaves out the 1 at which r²SCAN traps nothing, and so is probably too deep for the film as a whole. At 20 of those 23 sites it rests on a form that is shallow in r²SCAN, with a filled level over the conduction edge or within 0.3 eV of it, and half or more of such forms ionised in a larger cell.", "r²SCAN": 1.34, "HSE06": 1.19, "DD-PBE0": 0.9, "HISS": 0.87}, {"member": "In:Ga:Zn = 2:1:1, cooled at 10 K/ps", "note": "Over 22 of 24 sites, with a standard error of about 0.06. At 1 of the film's sites the form at charge −1 lies over 1 eV above another trap that its search found, and such sites raise the mean. At 15 of those 22 sites it rests on a form that is shallow in r²SCAN, with a filled level over the conduction edge or within 0.3 eV of it, and half or more of such forms ionised in a larger cell.", "r²SCAN": 1.04, "HSE06": 0.89, "DD-PBE0": 0.53, "HISS": 0.57, "HSE06, relaxed": 0.84}, {"member": "In:Ga:Zn = 2:3:1, cooled at 10 K/ps", "note": "Over 23 of 24 sites, with a standard error of about 0.05. At 1 of the film's sites the form at charge −1 lies over 1 eV above another trap that its search found, and such sites raise the mean. At 7 of those 23 sites it rests on a form that is shallow in r²SCAN, with a filled level over the conduction edge or within 0.3 eV of it, and half or more of such forms ionised in a larger cell.", "r²SCAN": 0.79, "HSE06": 0.61, "DD-PBE0": 0.2, "HISS": 0.31, "HSE06, relaxed": 0.57}], "agreement": {"margin": 0.08, "all methods": {"on_each_member's_sign": {"agree": 3, "disagree": 0}, "on_each_pair's_order": {"agree": 3, "disagree": 0}}, "HSE06 against r²SCAN": {"on_each_member's_sign": {"agree": 3, "disagree": 0}, "on_each_pair's_order": {"agree": 3, "disagree": 0}, "mean_difference": -0.16, "mean_absolute_difference_as_percent_of_the_mean_size": 15.1, "mean_absolute_difference_in_changes_between_members_as_percent_of_their_mean_size": 5.5}, "DD-PBE0 against r²SCAN": {"on_each_member's_sign": {"agree": 3, "disagree": 0}, "on_each_pair's_order": {"agree": 3, "disagree": 0}, "mean_difference": -0.513, "mean_absolute_difference_as_percent_of_the_mean_size": 48.6, "mean_absolute_difference_in_changes_between_members_as_percent_of_their_mean_size": 27.3}, "HISS against r²SCAN": {"on_each_member's_sign": {"agree": 3, "disagree": 0}, "on_each_pair's_order": {"agree": 3, "disagree": 0}, "mean_difference": -0.473, "mean_absolute_difference_as_percent_of_the_mean_size": 44.8, "mean_absolute_difference_in_changes_between_members_as_percent_of_their_mean_size": 1.8}, "HSE06, relaxed against r²SCAN": {"on_each_member's_sign": {"agree": 2, "disagree": 0}, "on_each_pair's_order": {"agree": 1, "disagree": 0}, "mean_difference": -0.21, "mean_absolute_difference_as_percent_of_the_mean_size": 23.0, "mean_absolute_difference_in_changes_between_members_as_percent_of_their_mean_size": 8.0}}}, {"quantity": "the mean over sites of the formation energy at charge +1, in eV", "methods_and_checks": ["Plane-wave PAW DFT, in periodic amorphous cells of about 72 metal atoms that a learned potential quenched and r²SCAN relaxed. r²SCAN found the structures, and the hybrids are single points there. DD-PBE0 has 1/ε∞ of exact exchange, and HISS is a double range-separated hybrid. \"HSE06, relaxed\" is no single point, but has each structure converged again in HSE06. At each charge DFT relaxed starting structures about the site, and for a full shell that stayed there a learned potential proposed more. The lowest form at the site was taken, which needn't be the lowest in the cell. Where hops were searched, it then settled, step by step, into any lower minimum that it reaches with its electrons kept, either over less than 0.2 eV or, if that minimum is no hop away, by a way no higher than its lowest hop. Values are for the settled form unless they say otherwise. Only forms with the H on metal were searched, and a hydroxyl beside trapped electrons may lie lower. Further electrons count as the defect's if a metal within 4.2 Å of the H has a good share of them, so their trap may be a new bond beside it. Some starts at −1 moved metals or an O by 1 to 3 Å to make room for one, and how fast such a form arises is unknown. The learned potential followed up only the first round of those starts, and only where that gave a new or lower form. A formation energy has the Fermi level at the conduction edge, counts O from ½O₂ and H from ½H₂ at rest, and has Kumagai and Oba's correction for a charge's images. A level (q/q′) is the Fermi level at which those charges tie. Levels are counted from the same method's conduction edge in the perfect cell, with its atoms at rest, so a negative one is in the gap and a positive one in the band. A site that has no such form, as one that traps nothing, has no value. Two sites of a cell that give the same values, as where they lead to one form, count once. The methods share their sites, so they can agree on a difference that is only the sites' scatter, and the margin is only about one standard error of a difference. From each method's conduction edge, 29 levels lay on average 0.57 eV higher in r²SCAN than in the RPA with G₀W₀'s edge, and 0.40 higher in HSE06 (19 and 14% of G₀W₀'s gap). DD-PBE0's and HISS's differed from the RPA's by 2 and 5% of it (root mean squares), though their gaps are 17% wider. In a larger sample r²SCAN's offset from the RPA was about 60% greater in Ga₂O₃ than in In-rich films, and HSE06's 35% (from seven and eight levels), so both probably understate a fall in levels with Ga. Shallow forms may ionise in a larger cell, and are commonest in films with little Ga. We found no measured thermodynamic level or formation energy of this defect in an amorphous film, so those and their trends with composition are unchecked. In crystalline ZnO, r²SCAN makes H on an O site a shallow donor, as is observed. Five of hydrogen's harmonic wavenumbers in crystalline ZnO and In₂O₃ were 5.3% from measured ones in r²SCAN (root mean square, with the stretches' anharmonicity taken out), which just misses our bar of 5%. This defect's two were 8% low and 5% high. HSE06's gap of amorphous InGaZnO₄ is 21% under measured ones, and DD-PBE0's and HISS's are 8 to 9% over."], "members": [{"member": "In:Ga:Zn = 2:0:1, cooled at 30 K/ps", "note": "Over 21 of 24 sites, with a standard error of about 0.06.", "r²SCAN": 2.38, "HSE06": 2.36, "DD-PBE0": 2.65, "HISS": 2.95, "HSE06, relaxed": 2.41}, {"member": "In:Ga:Zn = 2:1:1, cooled at 10 K/ps", "note": "Over 24 of 24 sites, with a standard error of about 0.08.", "r²SCAN": 3.04, "HSE06": 3.07, "DD-PBE0": 3.46, "HISS": 3.72, "HSE06, relaxed": 3.11}, {"member": "In:Ga:Zn = 2:3:1, cooled at 10 K/ps", "note": "Over 24 of 24 sites, with a standard error of about 0.09.", "r²SCAN": 3.24, "HSE06": 3.28, "DD-PBE0": 3.73, "HISS": 3.89, "HSE06, relaxed": 3.32}], "agreement": {"margin": 0.13, "all methods": {"on_each_member's_sign": {"agree": 3, "disagree": 0}, "on_each_pair's_order": {"agree": 3, "disagree": 0}}, "HSE06 against r²SCAN": {"on_each_member's_sign": {"agree": 3, "disagree": 0}, "on_each_pair's_order": {"agree": 3, "disagree": 0}, "mean_difference": 0.0167, "mean_absolute_difference_as_percent_of_the_mean_size": 1.0, "mean_absolute_difference_in_changes_between_members_as_percent_of_their_mean_size": 7.0}, "DD-PBE0 against r²SCAN": {"on_each_member's_sign": {"agree": 3, "disagree": 0}, "on_each_pair's_order": {"agree": 3, "disagree": 0}, "mean_difference": 0.393, "mean_absolute_difference_as_percent_of_the_mean_size": 13.6, "mean_absolute_difference_in_changes_between_members_as_percent_of_their_mean_size": 25.6}, "HISS against r²SCAN": {"on_each_member's_sign": {"agree": 3, "disagree": 0}, "on_each_pair's_order": {"agree": 3, "disagree": 0}, "mean_difference": 0.633, "mean_absolute_difference_as_percent_of_the_mean_size": 21.9, "mean_absolute_difference_in_changes_between_members_as_percent_of_their_mean_size": 12.8}, "HSE06, relaxed against r²SCAN": {"on_each_member's_sign": {"agree": 3, "disagree": 0}, "on_each_pair's_order": {"agree": 3, "disagree": 0}, "mean_difference": 0.06, "mean_absolute_difference_as_percent_of_the_mean_size": 2.1, "mean_absolute_difference_in_changes_between_members_as_percent_of_their_mean_size": 5.8}}}, {"quantity": "the mean over sites of the formation energy at charge −1, in eV", "methods_and_checks": ["Plane-wave PAW DFT, in periodic amorphous cells of about 72 metal atoms that a learned potential quenched and r²SCAN relaxed. r²SCAN found the structures, and the hybrids are single points there. DD-PBE0 has 1/ε∞ of exact exchange, and HISS is a double range-separated hybrid. \"HSE06, relaxed\" is no single point, but has each structure converged again in HSE06. At each charge DFT relaxed starting structures about the site, and for a full shell that stayed there a learned potential proposed more. The lowest form at the site was taken, which needn't be the lowest in the cell. Where hops were searched, it then settled, step by step, into any lower minimum that it reaches with its electrons kept, either over less than 0.2 eV or, if that minimum is no hop away, by a way no higher than its lowest hop. Values are for the settled form unless they say otherwise. Only forms with the H on metal were searched, and a hydroxyl beside trapped electrons may lie lower. Further electrons count as the defect's if a metal within 4.2 Å of the H has a good share of them, so their trap may be a new bond beside it. Some starts at −1 moved metals or an O by 1 to 3 Å to make room for one, and how fast such a form arises is unknown. The learned potential followed up only the first round of those starts, and only where that gave a new or lower form. A formation energy has the Fermi level at the conduction edge, counts O from ½O₂ and H from ½H₂ at rest, and has Kumagai and Oba's correction for a charge's images. A level (q/q′) is the Fermi level at which those charges tie. Levels are counted from the same method's conduction edge in the perfect cell, with its atoms at rest, so a negative one is in the gap and a positive one in the band. A site that has no such form, as one that traps nothing, has no value. Two sites of a cell that give the same values, as where they lead to one form, count once. The methods share their sites, so they can agree on a difference that is only the sites' scatter, and the margin is only about one standard error of a difference. From each method's conduction edge, 29 levels lay on average 0.57 eV higher in r²SCAN than in the RPA with G₀W₀'s edge, and 0.40 higher in HSE06 (19 and 14% of G₀W₀'s gap). DD-PBE0's and HISS's differed from the RPA's by 2 and 5% of it (root mean squares), though their gaps are 17% wider. In a larger sample r²SCAN's offset from the RPA was about 60% greater in Ga₂O₃ than in In-rich films, and HSE06's 35% (from seven and eight levels), so both probably understate a fall in levels with Ga. Shallow forms may ionise in a larger cell, and are commonest in films with little Ga. We found no measured thermodynamic level or formation energy of this defect in an amorphous film, so those and their trends with composition are unchecked. In crystalline ZnO, r²SCAN makes H on an O site a shallow donor, as is observed. Five of hydrogen's harmonic wavenumbers in crystalline ZnO and In₂O₃ were 5.3% from measured ones in r²SCAN (root mean square, with the stretches' anharmonicity taken out), which just misses our bar of 5%. This defect's two were 8% low and 5% high. HSE06's gap of amorphous InGaZnO₄ is 21% under measured ones, and DD-PBE0's and HISS's are 8 to 9% over."], "members": [{"member": "In:Ga:Zn = 2:0:1, cooled at 30 K/ps", "note": "Over 19 of 24 sites, with a standard error of about 0.11. At 16 of those 19 sites it rests on a form that is shallow in r²SCAN, with a filled level over the conduction edge or within 0.3 eV of it, and half or more of such forms ionised in a larger cell.", "r²SCAN": 4.75, "HSE06": 4.4, "DD-PBE0": 4.12, "HISS": 4.44, "HSE06, relaxed": 4.36}, {"member": "In:Ga:Zn = 2:1:1, cooled at 10 K/ps", "note": "Over 22 of 24 sites, with a standard error of about 0.10. At 1 of the film's sites the form at charge −1 lies over 1 eV above another trap that its search found, and such sites raise the mean. At 15 of those 22 sites it rests on a form that is shallow in r²SCAN, with a filled level over the conduction edge or within 0.3 eV of it, and half or more of such forms ionised in a larger cell.", "r²SCAN": 4.95, "HSE06": 4.63, "DD-PBE0": 4.3, "HISS": 4.72, "HSE06, relaxed": 4.57}, {"member": "In:Ga:Zn = 2:3:1, cooled at 10 K/ps", "note": "Over 23 of 24 sites, with a standard error of about 0.11. At 1 of the film's sites the form at charge −1 lies over 1 eV above another trap that its search found, and such sites raise the mean. At 7 of those 23 sites it rests on a form that is shallow in r²SCAN, with a filled level over the conduction edge or within 0.3 eV of it, and half or more of such forms ionised in a larger cell.", "r²SCAN": 4.68, "HSE06": 4.34, "DD-PBE0": 3.98, "HISS": 4.38, "HSE06, relaxed": 4.3}], "agreement": {"margin": 0.16, "all methods": {"on_each_member's_sign": {"agree": 3, "disagree": 0}, "on_each_pair's_order": {"agree": 2, "disagree": 0, "too_close_to_tell": 1}}, "HSE06 against r²SCAN": {"on_each_member's_sign": {"agree": 3, "disagree": 0}, "on_each_pair's_order": {"agree": 2, "disagree": 0, "too_close_to_tell": 1}, "mean_difference": -0.337, "mean_absolute_difference_as_percent_of_the_mean_size": 7.0, "mean_absolute_difference_in_changes_between_members_as_percent_of_their_mean_size": 11.1}, "DD-PBE0 against r²SCAN": {"on_each_member's_sign": {"agree": 3, "disagree": 0}, "on_each_pair's_order": {"agree": 2, "disagree": 0, "too_close_to_tell": 1}, "mean_difference": -0.66, "mean_absolute_difference_as_percent_of_the_mean_size": 13.8, "mean_absolute_difference_in_changes_between_members_as_percent_of_their_mean_size": 25.9}, "HISS against r²SCAN": {"on_each_member's_sign": {"agree": 3, "disagree": 0}, "on_each_pair's_order": {"agree": 2, "disagree": 0, "too_close_to_tell": 1}, "mean_difference": -0.28, "mean_absolute_difference_as_percent_of_the_mean_size": 5.8, "mean_absolute_difference_in_changes_between_members_as_percent_of_their_mean_size": 29.6}, "HSE06, relaxed against r²SCAN": {"on_each_member's_sign": {"agree": 3, "disagree": 0}, "on_each_pair's_order": {"agree": 2, "disagree": 0, "too_close_to_tell": 1}, "mean_difference": -0.383, "mean_absolute_difference_as_percent_of_the_mean_size": 8.0, "mean_absolute_difference_in_changes_between_members_as_percent_of_their_mean_size": 3.7}}}, {"quantity": "the mean over sites of the trapped electrons' Kohn–Sham level, where it's the highest filled one, at charge −1, from the conduction edge, in eV", "methods_and_checks": ["Plane-wave PAW DFT, in periodic amorphous cells of about 72 metal atoms that a learned potential quenched and r²SCAN relaxed. r²SCAN found the structures, and the hybrids are single points there. DD-PBE0 has 1/ε∞ of exact exchange, and HISS is a double range-separated hybrid. \"HSE06, relaxed\" is no single point, but has each structure converged again in HSE06. At each charge DFT relaxed starting structures about the site, and for a full shell that stayed there a learned potential proposed more. The lowest form at the site was taken, which needn't be the lowest in the cell. Where hops were searched, it then settled, step by step, into any lower minimum that it reaches with its electrons kept, either over less than 0.2 eV or, if that minimum is no hop away, by a way no higher than its lowest hop. Values are for the settled form unless they say otherwise. Only forms with the H on metal were searched, and a hydroxyl beside trapped electrons may lie lower. Further electrons count as the defect's if a metal within 4.2 Å of the H has a good share of them, so their trap may be a new bond beside it. Some starts at −1 moved metals or an O by 1 to 3 Å to make room for one, and how fast such a form arises is unknown. The learned potential followed up only the first round of those starts, and only where that gave a new or lower form. A formation energy has the Fermi level at the conduction edge, counts O from ½O₂ and H from ½H₂ at rest, and has Kumagai and Oba's correction for a charge's images. A level (q/q′) is the Fermi level at which those charges tie. Levels are counted from the same method's conduction edge in the perfect cell, with its atoms at rest, so a negative one is in the gap and a positive one in the band. A site that has no such form, as one that traps nothing, has no value. Two sites of a cell that give the same values, as where they lead to one form, count once. The methods share their sites, so they can agree on a difference that is only the sites' scatter, and the margin is only about one standard error of a difference. From each method's conduction edge, 29 levels lay on average 0.57 eV higher in r²SCAN than in the RPA with G₀W₀'s edge, and 0.40 higher in HSE06 (19 and 14% of G₀W₀'s gap). DD-PBE0's and HISS's differed from the RPA's by 2 and 5% of it (root mean squares), though their gaps are 17% wider. In a larger sample r²SCAN's offset from the RPA was about 60% greater in Ga₂O₃ than in In-rich films, and HSE06's 35% (from seven and eight levels), so both probably understate a fall in levels with Ga. Shallow forms may ionise in a larger cell, and are commonest in films with little Ga. We found no measured thermodynamic level or formation energy of this defect in an amorphous film, so those and their trends with composition are unchecked. In crystalline ZnO, r²SCAN makes H on an O site a shallow donor, as is observed. Five of hydrogen's harmonic wavenumbers in crystalline ZnO and In₂O₃ were 5.3% from measured ones in r²SCAN (root mean square, with the stretches' anharmonicity taken out), which just misses our bar of 5%. This defect's two were 8% low and 5% high. HSE06's gap of amorphous InGaZnO₄ is 21% under measured ones, and DD-PBE0's and HISS's are 8 to 9% over."], "members": [{"member": "In:Ga:Zn = 2:0:1, cooled at 30 K/ps", "note": "Over 19 of 24 sites, with a standard error of about 0.08. It leaves out any site whose level is buried in the valence band in one of these methods, and so may be too shallow. At 16 of those 19 sites it rests on a form that is shallow in r²SCAN, with a filled level over the conduction edge or within 0.3 eV of it, and half or more of such forms ionised in a larger cell.", "r²SCAN": -0.02, "HSE06": -0.54, "DD-PBE0": -1.16, "HISS": -1.03, "HSE06, relaxed": -0.67}, {"member": "In:Ga:Zn = 2:1:1, cooled at 10 K/ps", "note": "Over 22 of 24 sites, with a standard error of about 0.09. It leaves out any site whose level is buried in the valence band in one of these methods, and so may be too shallow. At 15 of those 22 sites it rests on a form that is shallow in r²SCAN, with a filled level over the conduction edge or within 0.3 eV of it, and half or more of such forms ionised in a larger cell.", "r²SCAN": -0.2, "HSE06": -0.76, "DD-PBE0": -1.53, "HISS": -1.27, "HSE06, relaxed": -0.88}, {"member": "In:Ga:Zn = 2:3:1, cooled at 10 K/ps", "note": "Over 22 of 24 sites, with a standard error of about 0.09. It leaves out any site whose level is buried in the valence band in one of these methods, and so may be too shallow. At 7 of those 22 sites it rests on a form that is shallow in r²SCAN, with a filled level over the conduction edge or within 0.3 eV of it, and half or more of such forms ionised in a larger cell.", "r²SCAN": -0.56, "HSE06": -1.2, "DD-PBE0": -2.1, "HISS": -1.77, "HSE06, relaxed": -1.26}], "agreement": {"margin": 0.13, "all methods": {"on_each_member's_sign": {"agree": 2, "disagree": 0, "too_close_to_tell": 1}, "on_each_pair's_order": {"agree": 3, "disagree": 0}}, "HSE06 against r²SCAN": {"on_each_member's_sign": {"agree": 2, "disagree": 0, "too_close_to_tell": 1}, "on_each_pair's_order": {"agree": 3, "disagree": 0}, "mean_difference": -0.573, "mean_absolute_difference_as_percent_of_the_mean_size": 220.5, "mean_absolute_difference_in_changes_between_members_as_percent_of_their_mean_size": 22.2}, "DD-PBE0 against r²SCAN": {"on_each_member's_sign": {"agree": 2, "disagree": 0, "too_close_to_tell": 1}, "on_each_pair's_order": {"agree": 3, "disagree": 0}, "mean_difference": -1.34, "mean_absolute_difference_as_percent_of_the_mean_size": 514.1, "mean_absolute_difference_in_changes_between_members_as_percent_of_their_mean_size": 74.1}, "HISS against r²SCAN": {"on_each_member's_sign": {"agree": 2, "disagree": 0, "too_close_to_tell": 1}, "on_each_pair's_order": {"agree": 3, "disagree": 0}, "mean_difference": -1.1, "mean_absolute_difference_as_percent_of_the_mean_size": 421.8, "mean_absolute_difference_in_changes_between_members_as_percent_of_their_mean_size": 37.0}, "HSE06, relaxed against r²SCAN": {"on_each_member's_sign": {"agree": 2, "disagree": 0, "too_close_to_tell": 1}, "on_each_pair's_order": {"agree": 3, "disagree": 0}, "mean_difference": -0.677, "mean_absolute_difference_as_percent_of_the_mean_size": 260.3, "mean_absolute_difference_in_changes_between_members_as_percent_of_their_mean_size": 9.3}}}, {"quantity": "the mean over sites of the energy of filling the same site's vacancy from H₂, from charge 0 to +1, for each H and with electrons at the conduction edge, in eV", "methods_and_checks": ["Plane-wave PAW DFT, in periodic amorphous cells of about 72 metal atoms that a learned potential quenched and r²SCAN relaxed. r²SCAN found the structures, and the hybrids are single points there. DD-PBE0 has 1/ε∞ of exact exchange, and HISS is a double range-separated hybrid. \"HSE06, relaxed\" is no single point, but has each structure converged again in HSE06. At each charge DFT relaxed starting structures about the site, and for a full shell that stayed there a learned potential proposed more. The lowest form at the site was taken, which needn't be the lowest in the cell. Where hops were searched, it then settled, step by step, into any lower minimum that it reaches with its electrons kept, either over less than 0.2 eV or, if that minimum is no hop away, by a way no higher than its lowest hop. Values are for the settled form unless they say otherwise. Only forms with the H on metal were searched, and a hydroxyl beside trapped electrons may lie lower. Further electrons count as the defect's if a metal within 4.2 Å of the H has a good share of them, so their trap may be a new bond beside it. Some starts at −1 moved metals or an O by 1 to 3 Å to make room for one, and how fast such a form arises is unknown. The learned potential followed up only the first round of those starts, and only where that gave a new or lower form. A formation energy has the Fermi level at the conduction edge, counts O from ½O₂ and H from ½H₂ at rest, and has Kumagai and Oba's correction for a charge's images. A level (q/q′) is the Fermi level at which those charges tie. Levels are counted from the same method's conduction edge in the perfect cell, with its atoms at rest, so a negative one is in the gap and a positive one in the band. A site that has no such form, as one that traps nothing, has no value. Two sites of a cell that give the same values, as where they lead to one form, count once. The methods share their sites, so they can agree on a difference that is only the sites' scatter, and the margin is only about one standard error of a difference. From each method's conduction edge, 29 levels lay on average 0.57 eV higher in r²SCAN than in the RPA with G₀W₀'s edge, and 0.40 higher in HSE06 (19 and 14% of G₀W₀'s gap). DD-PBE0's and HISS's differed from the RPA's by 2 and 5% of it (root mean squares), though their gaps are 17% wider. In a larger sample r²SCAN's offset from the RPA was about 60% greater in Ga₂O₃ than in In-rich films, and HSE06's 35% (from seven and eight levels), so both probably understate a fall in levels with Ga. Shallow forms may ionise in a larger cell, and are commonest in films with little Ga. We found no measured thermodynamic level or formation energy of this defect in an amorphous film, so those and their trends with composition are unchecked. In crystalline ZnO, r²SCAN makes H on an O site a shallow donor, as is observed. Five of hydrogen's harmonic wavenumbers in crystalline ZnO and In₂O₃ were 5.3% from measured ones in r²SCAN (root mean square, with the stretches' anharmonicity taken out), which just misses our bar of 5%. This defect's two were 8% low and 5% high. HSE06's gap of amorphous InGaZnO₄ is 21% under measured ones, and DD-PBE0's and HISS's are 8 to 9% over."], "members": [{"member": "In:Ga:Zn = 2:0:1, cooled at 30 K/ps", "note": "Over 17 of 24 sites, with a standard error of about 0.11.", "r²SCAN": -0.9, "HSE06": -0.7, "DD-PBE0": -0.42, "HISS": -0.55}, {"member": "In:Ga:Zn = 2:1:1, cooled at 10 K/ps", "note": "Over 23 of 24 sites, with a standard error of about 0.07.", "r²SCAN": -0.65, "HSE06": -0.45, "DD-PBE0": -0.11, "HISS": -0.27, "HSE06, relaxed": -0.41}, {"member": "In:Ga:Zn = 2:3:1, cooled at 10 K/ps", "note": "Over 19 of 24 sites, with a standard error of about 0.09.", "r²SCAN": -0.46, "HSE06": -0.22, "DD-PBE0": 0.16, "HISS": -0.04, "HSE06, relaxed": -0.19}], "agreement": {"margin": 0.15, "all methods": {"on_each_member's_sign": {"agree": 1, "disagree": 1, "too_close_to_tell": 1}, "on_each_pair's_order": {"agree": 3, "disagree": 0}}, "HSE06 against r²SCAN": {"on_each_member's_sign": {"agree": 3, "disagree": 0}, "on_each_pair's_order": {"agree": 3, "disagree": 0}, "mean_difference": 0.213, "mean_absolute_difference_as_percent_of_the_mean_size": 31.8, "mean_absolute_difference_in_changes_between_members_as_percent_of_their_mean_size": 9.1}, "DD-PBE0 against r²SCAN": {"on_each_member's_sign": {"agree": 1, "disagree": 1, "too_close_to_tell": 1}, "on_each_pair's_order": {"agree": 3, "disagree": 0}, "mean_difference": 0.547, "mean_absolute_difference_as_percent_of_the_mean_size": 81.6, "mean_absolute_difference_in_changes_between_members_as_percent_of_their_mean_size": 31.8}, "HISS against r²SCAN": {"on_each_member's_sign": {"agree": 2, "disagree": 0, "too_close_to_tell": 1}, "on_each_pair's_order": {"agree": 3, "disagree": 0}, "mean_difference": 0.383, "mean_absolute_difference_as_percent_of_the_mean_size": 57.2, "mean_absolute_difference_in_changes_between_members_as_percent_of_their_mean_size": 15.9}, "HSE06, relaxed against r²SCAN": {"on_each_member's_sign": {"agree": 2, "disagree": 0}, "on_each_pair's_order": {"agree": 1, "disagree": 0}, "mean_difference": 0.255, "mean_absolute_difference_as_percent_of_the_mean_size": 45.9, "mean_absolute_difference_in_changes_between_members_as_percent_of_their_mean_size": 15.8}}}, {"quantity": "the mean over sites of the energy of filling the same site's vacancy from H₂, from charge +2 to +1, for each H and with electrons at the conduction edge, in eV", "methods_and_checks": ["Plane-wave PAW DFT, in periodic amorphous cells of about 72 metal atoms that a learned potential quenched and r²SCAN relaxed. r²SCAN found the structures, and the hybrids are single points there. DD-PBE0 has 1/ε∞ of exact exchange, and HISS is a double range-separated hybrid. \"HSE06, relaxed\" is no single point, but has each structure converged again in HSE06. At each charge DFT relaxed starting structures about the site, and for a full shell that stayed there a learned potential proposed more. The lowest form at the site was taken, which needn't be the lowest in the cell. Where hops were searched, it then settled, step by step, into any lower minimum that it reaches with its electrons kept, either over less than 0.2 eV or, if that minimum is no hop away, by a way no higher than its lowest hop. Values are for the settled form unless they say otherwise. Only forms with the H on metal were searched, and a hydroxyl beside trapped electrons may lie lower. Further electrons count as the defect's if a metal within 4.2 Å of the H has a good share of them, so their trap may be a new bond beside it. Some starts at −1 moved metals or an O by 1 to 3 Å to make room for one, and how fast such a form arises is unknown. The learned potential followed up only the first round of those starts, and only where that gave a new or lower form. A formation energy has the Fermi level at the conduction edge, counts O from ½O₂ and H from ½H₂ at rest, and has Kumagai and Oba's correction for a charge's images. A level (q/q′) is the Fermi level at which those charges tie. Levels are counted from the same method's conduction edge in the perfect cell, with its atoms at rest, so a negative one is in the gap and a positive one in the band. A site that has no such form, as one that traps nothing, has no value. Two sites of a cell that give the same values, as where they lead to one form, count once. The methods share their sites, so they can agree on a difference that is only the sites' scatter, and the margin is only about one standard error of a difference. From each method's conduction edge, 29 levels lay on average 0.57 eV higher in r²SCAN than in the RPA with G₀W₀'s edge, and 0.40 higher in HSE06 (19 and 14% of G₀W₀'s gap). DD-PBE0's and HISS's differed from the RPA's by 2 and 5% of it (root mean squares), though their gaps are 17% wider. In a larger sample r²SCAN's offset from the RPA was about 60% greater in Ga₂O₃ than in In-rich films, and HSE06's 35% (from seven and eight levels), so both probably understate a fall in levels with Ga. Shallow forms may ionise in a larger cell, and are commonest in films with little Ga. We found no measured thermodynamic level or formation energy of this defect in an amorphous film, so those and their trends with composition are unchecked. In crystalline ZnO, r²SCAN makes H on an O site a shallow donor, as is observed. Five of hydrogen's harmonic wavenumbers in crystalline ZnO and In₂O₃ were 5.3% from measured ones in r²SCAN (root mean square, with the stretches' anharmonicity taken out), which just misses our bar of 5%. This defect's two were 8% low and 5% high. HSE06's gap of amorphous InGaZnO₄ is 21% under measured ones, and DD-PBE0's and HISS's are 8 to 9% over."], "members": [{"member": "In:Ga:Zn = 2:0:1, cooled at 30 K/ps", "note": "Over 23 of 24 sites, with a standard error of about 0.11.", "r²SCAN": 0.25, "HSE06": 0.09, "DD-PBE0": -0.2, "HISS": -0.35}, {"member": "In:Ga:Zn = 2:1:1, cooled at 10 K/ps", "note": "Over 23 of 24 sites, with a standard error of about 0.08.", "r²SCAN": -0.27, "HSE06": -0.45, "DD-PBE0": -0.84, "HISS": -0.93, "HSE06, relaxed": -0.48}, {"member": "In:Ga:Zn = 2:3:1, cooled at 10 K/ps", "note": "Over 19 of 24 sites, with a standard error of about 0.13.", "r²SCAN": -0.19, "HSE06": -0.36, "DD-PBE0": -0.82, "HISS": -0.84, "HSE06, relaxed": -0.41}], "agreement": {"margin": 0.19, "all methods": {"on_each_member's_sign": {"agree": 1, "disagree": 1, "too_close_to_tell": 1}, "on_each_pair's_order": {"agree": 2, "disagree": 0, "too_close_to_tell": 1}}, "HSE06 against r²SCAN": {"on_each_member's_sign": {"agree": 1, "disagree": 0, "too_close_to_tell": 2}, "on_each_pair's_order": {"agree": 2, "disagree": 0, "too_close_to_tell": 1}, "mean_difference": -0.17, "mean_absolute_difference_as_percent_of_the_mean_size": 71.8, "mean_absolute_difference_in_changes_between_members_as_percent_of_their_mean_size": 3.8}, "DD-PBE0 against r²SCAN": {"on_each_member's_sign": {"agree": 1, "disagree": 1, "too_close_to_tell": 1}, "on_each_pair's_order": {"agree": 2, "disagree": 0, "too_close_to_tell": 1}, "mean_difference": -0.55, "mean_absolute_difference_as_percent_of_the_mean_size": 232.4, "mean_absolute_difference_in_changes_between_members_as_percent_of_their_mean_size": 34.6}, "HISS against r²SCAN": {"on_each_member's_sign": {"agree": 1, "disagree": 1, "too_close_to_tell": 1}, "on_each_pair's_order": {"agree": 2, "disagree": 0, "too_close_to_tell": 1}, "mean_difference": -0.637, "mean_absolute_difference_as_percent_of_the_mean_size": 269.0, "mean_absolute_difference_in_changes_between_members_as_percent_of_their_mean_size": 11.5}, "HSE06, relaxed against r²SCAN": {"on_each_member's_sign": {"agree": 1, "disagree": 0, "too_close_to_tell": 1}, "on_each_pair's_order": {"agree": 0, "disagree": 0, "too_close_to_tell": 1}, "mean_difference": -0.215, "mean_absolute_difference_as_percent_of_the_mean_size": 93.5, "mean_absolute_difference_in_changes_between_members_as_percent_of_their_mean_size": null}}}, {"quantity": "the mean over sites of the barrier of the lowest hop found at charge +1 (from H on metal to a hydroxyl), in eV", "methods_and_checks": ["Plane-wave PAW DFT, in periodic amorphous cells of about 72 metal atoms that a learned potential quenched and r²SCAN relaxed. r²SCAN found the structures, and the hybrids are single points there. DD-PBE0 has 1/ε∞ of exact exchange, and HISS is a double range-separated hybrid. \"HSE06, relaxed\" is no single point, but has each structure converged again in HSE06. At each charge DFT relaxed starting structures about the site, and for a full shell that stayed there a learned potential proposed more. The lowest form at the site was taken, which needn't be the lowest in the cell. Where hops were searched, it then settled, step by step, into any lower minimum that it reaches with its electrons kept, either over less than 0.2 eV or, if that minimum is no hop away, by a way no higher than its lowest hop. Values are for the settled form unless they say otherwise. Only forms with the H on metal were searched, and a hydroxyl beside trapped electrons may lie lower. Further electrons count as the defect's if a metal within 4.2 Å of the H has a good share of them, so their trap may be a new bond beside it. Some starts at −1 moved metals or an O by 1 to 3 Å to make room for one, and how fast such a form arises is unknown. The learned potential followed up only the first round of those starts, and only where that gave a new or lower form. A hop moves an O or H by over 1.5 Å to another site, or changes what an H is bonded to. It keeps any trapped electrons at every minimum and saddle on its way, and in r²SCAN has a barrier back of at least 0.15 eV. Its barrier is r²SCAN's highest saddle over the start, with no zero-point energy or correction for images. Where it has several, those within 0.1 eV of that one were tested too, and some lower ones, as where its prefactor is large. Its rate adds the waiting time over any of them that lengthens the wait by a quarter or more in some method. An untested one may still be the slowest. A rate is along that one way, and counts no time in any minimum but the start. A hop's end may fall further. A single hop may be undone, so these aren't the activation energies of diffusion. A hop is a site's lowest of its sort in r²SCAN, even where the defect would sooner ionise. A site has no value where none of that sort was converged, and may have none where its search suggests a lower one, so those that have one needn't be typical. Nor has it one in a method in which the hop is shallow, with a filled level at its start or a counted saddle over the conduction edge or within 0.3 eV of it. Two sites of a cell that give the same values, as where they lead to one form, count once. The methods share their sites, so they can agree on a difference that is only the sites' scatter, and the margin is only about one standard error of a difference. Against the RPA at the same structures, 36 barriers of defects with H were on average 12% lower in r²SCAN, and 7 to 8% in HSE06 and DD-PBE0, while HISS's scattered by 12%. For 24 of bare vacancies, the root mean square difference was 5% in HSE06 and DD-PBE0, 10% in r²SCAN and 14% in HISS. Converged again in cells eight times as large, in r²SCAN at the lower cutoff, 61 barriers moved by 0.10 eV (root mean square; 12% of their mean), and most where the defect rearranges the film widely. Nine more had saddles whose filled level lay over r²SCAN's conduction edge or within 0.3 eV of it, and at least four of those ionised. Even with their electrons kept at the defect, the nine fell by 25% on average (17% in HSE06 at those structures), and two by over 75%. We found no measured barrier or rate that is known to be this defect's, so these values are unchecked. Models of films' anneals and transistors' drift that were built on like calculations have missed their tests against measurements."], "members": [{"member": "In:Ga:Zn = 2:0:1, cooled at 30 K/ps", "note": "Over 14 of 24 sites, with a standard error of about 0.10. In r²SCAN the defect would probably ionise first at 4 of them.", "r²SCAN": 1.19, "HSE06": 1.23, "DD-PBE0": 1.24, "HISS": 1.41, "HSE06, relaxed": 1.24}, {"member": "In:Ga:Zn = 2:1:1, cooled at 10 K/ps", "note": "Over 23 of 24 sites, with a standard error of about 0.06.", "r²SCAN": 1.17, "HSE06": 1.23, "DD-PBE0": 1.27, "HISS": 1.46, "HSE06, relaxed": 1.23}, {"member": "In:Ga:Zn = 2:3:1, cooled at 10 K/ps", "note": "Over 23 of 24 sites, with a standard error of about 0.07. In r²SCAN the defect would probably ionise first at 1 of them.", "r²SCAN": 1.25, "HSE06": 1.3, "DD-PBE0": 1.35, "HISS": 1.52, "HSE06, relaxed": 1.31}], "agreement": {"margin": 0.14, "all methods": {"on_each_member's_sign": {"agree": 3, "disagree": 0}, "on_each_pair's_order": {"agree": 0, "disagree": 0, "too_close_to_tell": 3}}, "HSE06 against r²SCAN": {"on_each_member's_sign": {"agree": 3, "disagree": 0}, "on_each_pair's_order": {"agree": 0, "disagree": 0, "too_close_to_tell": 3}, "mean_difference": 0.05, "mean_absolute_difference_as_percent_of_the_mean_size": 4.2, "mean_absolute_difference_in_changes_between_members_as_percent_of_their_mean_size": null}, "DD-PBE0 against r²SCAN": {"on_each_member's_sign": {"agree": 3, "disagree": 0}, "on_each_pair's_order": {"agree": 0, "disagree": 0, "too_close_to_tell": 3}, "mean_difference": 0.0833, "mean_absolute_difference_as_percent_of_the_mean_size": 6.9, "mean_absolute_difference_in_changes_between_members_as_percent_of_their_mean_size": null}, "HISS against r²SCAN": {"on_each_member's_sign": {"agree": 3, "disagree": 0}, "on_each_pair's_order": {"agree": 0, "disagree": 0, "too_close_to_tell": 3}, "mean_difference": 0.26, "mean_absolute_difference_as_percent_of_the_mean_size": 21.6, "mean_absolute_difference_in_changes_between_members_as_percent_of_their_mean_size": null}, "HSE06, relaxed against r²SCAN": {"on_each_member's_sign": {"agree": 3, "disagree": 0}, "on_each_pair's_order": {"agree": 0, "disagree": 0, "too_close_to_tell": 3}, "mean_difference": 0.0567, "mean_absolute_difference_as_percent_of_the_mean_size": 4.7, "mean_absolute_difference_in_changes_between_members_as_percent_of_their_mean_size": null}}}, {"quantity": "the mean over sites of log10 of the rate per second of the lowest hop found at charge +1 (from H on metal to a hydroxyl), at 400 °C", "methods_and_checks": ["Plane-wave PAW DFT, in periodic amorphous cells of about 72 metal atoms that a learned potential quenched and r²SCAN relaxed. r²SCAN found the structures, and the hybrids are single points there. DD-PBE0 has 1/ε∞ of exact exchange, and HISS is a double range-separated hybrid. \"HSE06, relaxed\" is no single point, but has each structure converged again in HSE06. At each charge DFT relaxed starting structures about the site, and for a full shell that stayed there a learned potential proposed more. The lowest form at the site was taken, which needn't be the lowest in the cell. Where hops were searched, it then settled, step by step, into any lower minimum that it reaches with its electrons kept, either over less than 0.2 eV or, if that minimum is no hop away, by a way no higher than its lowest hop. Values are for the settled form unless they say otherwise. Only forms with the H on metal were searched, and a hydroxyl beside trapped electrons may lie lower. Further electrons count as the defect's if a metal within 4.2 Å of the H has a good share of them, so their trap may be a new bond beside it. Some starts at −1 moved metals or an O by 1 to 3 Å to make room for one, and how fast such a form arises is unknown. The learned potential followed up only the first round of those starts, and only where that gave a new or lower form. A hop moves an O or H by over 1.5 Å to another site, or changes what an H is bonded to. It keeps any trapped electrons at every minimum and saddle on its way, and in r²SCAN has a barrier back of at least 0.15 eV. Its barrier is r²SCAN's highest saddle over the start, with no zero-point energy or correction for images. Where it has several, those within 0.1 eV of that one were tested too, and some lower ones, as where its prefactor is large. Its rate adds the waiting time over any of them that lengthens the wait by a quarter or more in some method. An untested one may still be the slowest. A rate is along that one way, and counts no time in any minimum but the start. A hop's end may fall further. A single hop may be undone, so these aren't the activation energies of diffusion. A hop is a site's lowest of its sort in r²SCAN, even where the defect would sooner ionise. A site has no value where none of that sort was converged, and may have none where its search suggests a lower one, so those that have one needn't be typical. Nor has it one in a method in which the hop is shallow, with a filled level at its start or a counted saddle over the conduction edge or within 0.3 eV of it. Rates are from harmonic transition-state theory with quantum modes and no thermal expansion, times Skodje and Truhlar's tunnelling factor for a parabolic barrier. A prefactor is one saddle's rate divided by exp(−barrier/kT), so it includes the zero-point energy, which the barrier leaves out. Every method's rate has r²SCAN's prefactor, in which any other mode within 15 cm⁻¹ of zero counts as 15. Two sites of a cell that give the same values, as where they lead to one form, count once. The methods share their sites, so they can agree on a difference that is only the sites' scatter, and the margin is only about one standard error of a difference. Against the RPA at the same structures, 36 barriers of defects with H were on average 12% lower in r²SCAN, and 7 to 8% in HSE06 and DD-PBE0, while HISS's scattered by 12%. For 24 of bare vacancies, the root mean square difference was 5% in HSE06 and DD-PBE0, 10% in r²SCAN and 14% in HISS. Converged again in cells eight times as large, in r²SCAN at the lower cutoff, 61 barriers moved by 0.10 eV (root mean square; 12% of their mean), and most where the defect rearranges the film widely. Nine more had saddles whose filled level lay over r²SCAN's conduction edge or within 0.3 eV of it, and at least four of those ionised. Even with their electrons kept at the defect, the nine fell by 25% on average (17% in HSE06 at those structures), and two by over 75%. We found no measured barrier or rate that is known to be this defect's, so these values are unchecked. Models of films' anneals and transistors' drift that were built on like calculations have missed their tests against measurements."], "members": [{"member": "In:Ga:Zn = 2:0:1, cooled at 30 K/ps", "note": "Over 14 of 24 sites, with a standard error of about 0.75. In r²SCAN the defect would probably ionise first at 4 of them.", "r²SCAN": 4.7, "HSE06": 4.4, "DD-PBE0": 4.3, "HISS": 3.0, "HSE06, relaxed": 4.4}, {"member": "In:Ga:Zn = 2:1:1, cooled at 10 K/ps", "note": "Over 23 of 24 sites, with a standard error of about 0.42.", "r²SCAN": 5.0, "HSE06": 4.5, "DD-PBE0": 4.3, "HISS": 2.8, "HSE06, relaxed": 4.5}, {"member": "In:Ga:Zn = 2:3:1, cooled at 10 K/ps", "note": "Over 23 of 24 sites, with a standard error of about 0.48. In r²SCAN the defect would probably ionise first at 1 of them.", "r²SCAN": 4.5, "HSE06": 4.1, "DD-PBE0": 3.7, "HISS": 2.4, "HSE06, relaxed": 4.0}], "agreement": {"margin": 1.06, "all methods": {"on_each_member's_sign": {"agree": 3, "disagree": 0}, "on_each_pair's_order": {"agree": 0, "disagree": 0, "too_close_to_tell": 3}}, "HSE06 against r²SCAN": {"on_each_member's_sign": {"agree": 3, "disagree": 0}, "on_each_pair's_order": {"agree": 0, "disagree": 0, "too_close_to_tell": 3}, "mean_difference": -0.4, "mean_absolute_difference_as_percent_of_the_mean_size": 8.5, "mean_absolute_difference_in_changes_between_members_as_percent_of_their_mean_size": null}, "DD-PBE0 against r²SCAN": {"on_each_member's_sign": {"agree": 3, "disagree": 0}, "on_each_pair's_order": {"agree": 0, "disagree": 0, "too_close_to_tell": 3}, "mean_difference": -0.633, "mean_absolute_difference_as_percent_of_the_mean_size": 13.4, "mean_absolute_difference_in_changes_between_members_as_percent_of_their_mean_size": null}, "HISS against r²SCAN": {"on_each_member's_sign": {"agree": 3, "disagree": 0}, "on_each_pair's_order": {"agree": 0, "disagree": 0, "too_close_to_tell": 3}, "mean_difference": -2.0, "mean_absolute_difference_as_percent_of_the_mean_size": 42.3, "mean_absolute_difference_in_changes_between_members_as_percent_of_their_mean_size": null}, "HSE06, relaxed against r²SCAN": {"on_each_member's_sign": {"agree": 3, "disagree": 0}, "on_each_pair's_order": {"agree": 0, "disagree": 0, "too_close_to_tell": 3}, "mean_difference": -0.433, "mean_absolute_difference_as_percent_of_the_mean_size": 9.2, "mean_absolute_difference_in_changes_between_members_as_percent_of_their_mean_size": null}}}, {"quantity": "the mean over sites of the barrier of the lowest hop found at charge +1 (H moves among the metals), in eV", "methods_and_checks": ["Plane-wave PAW DFT, in periodic amorphous cells of about 72 metal atoms that a learned potential quenched and r²SCAN relaxed. r²SCAN found the structures, and the hybrids are single points there. DD-PBE0 has 1/ε∞ of exact exchange, and HISS is a double range-separated hybrid. \"HSE06, relaxed\" is no single point, but has each structure converged again in HSE06. At each charge DFT relaxed starting structures about the site, and for a full shell that stayed there a learned potential proposed more. The lowest form at the site was taken, which needn't be the lowest in the cell. Where hops were searched, it then settled, step by step, into any lower minimum that it reaches with its electrons kept, either over less than 0.2 eV or, if that minimum is no hop away, by a way no higher than its lowest hop. Values are for the settled form unless they say otherwise. Only forms with the H on metal were searched, and a hydroxyl beside trapped electrons may lie lower. Further electrons count as the defect's if a metal within 4.2 Å of the H has a good share of them, so their trap may be a new bond beside it. Some starts at −1 moved metals or an O by 1 to 3 Å to make room for one, and how fast such a form arises is unknown. The learned potential followed up only the first round of those starts, and only where that gave a new or lower form. A hop moves an O or H by over 1.5 Å to another site, or changes what an H is bonded to. It keeps any trapped electrons at every minimum and saddle on its way, and in r²SCAN has a barrier back of at least 0.15 eV. Its barrier is r²SCAN's highest saddle over the start, with no zero-point energy or correction for images. Where it has several, those within 0.1 eV of that one were tested too, and some lower ones, as where its prefactor is large. Its rate adds the waiting time over any of them that lengthens the wait by a quarter or more in some method. An untested one may still be the slowest. A rate is along that one way, and counts no time in any minimum but the start. A hop's end may fall further. A single hop may be undone, so these aren't the activation energies of diffusion. A hop is a site's lowest of its sort in r²SCAN, even where the defect would sooner ionise. A site has no value where none of that sort was converged, and may have none where its search suggests a lower one, so those that have one needn't be typical. Nor has it one in a method in which the hop is shallow, with a filled level at its start or a counted saddle over the conduction edge or within 0.3 eV of it. Two sites of a cell that give the same values, as where they lead to one form, count once. The methods share their sites, so they can agree on a difference that is only the sites' scatter, and the margin is only about one standard error of a difference. Against the RPA at the same structures, 36 barriers of defects with H were on average 12% lower in r²SCAN, and 7 to 8% in HSE06 and DD-PBE0, while HISS's scattered by 12%. For 24 of bare vacancies, the root mean square difference was 5% in HSE06 and DD-PBE0, 10% in r²SCAN and 14% in HISS. Converged again in cells eight times as large, in r²SCAN at the lower cutoff, 61 barriers moved by 0.10 eV (root mean square; 12% of their mean), and most where the defect rearranges the film widely. Nine more had saddles whose filled level lay over r²SCAN's conduction edge or within 0.3 eV of it, and at least four of those ionised. Even with their electrons kept at the defect, the nine fell by 25% on average (17% in HSE06 at those structures), and two by over 75%. We found no measured barrier or rate that is known to be this defect's, so these values are unchecked. Models of films' anneals and transistors' drift that were built on like calculations have missed their tests against measurements."], "members": [{"member": "In:Ga:Zn = 2:0:1, cooled at 30 K/ps", "note": "Over 15 of 24 sites, with a standard error of about 0.11. In r²SCAN the defect would probably ionise first at 4 of them.", "r²SCAN": 1.25, "HSE06": 1.27, "DD-PBE0": 1.28, "HISS": 1.36, "HSE06, relaxed": 1.26}, {"member": "In:Ga:Zn = 2:1:1, cooled at 10 K/ps", "note": "Over 14 of 24 sites, with a standard error of about 0.16.", "r²SCAN": 1.66, "HSE06": 1.69, "DD-PBE0": 1.7, "HISS": 1.8, "HSE06, relaxed": 1.68}, {"member": "In:Ga:Zn = 2:3:1, cooled at 10 K/ps", "note": "Over 19 of 24 sites, with a standard error of about 0.14. In r²SCAN the defect would probably ionise first at 1 of them.", "r²SCAN": 1.25, "HSE06": 1.27, "DD-PBE0": 1.28, "HISS": 1.34, "HSE06, relaxed": 1.27}], "agreement": {"margin": 0.22, "all methods": {"on_each_member's_sign": {"agree": 3, "disagree": 0}, "on_each_pair's_order": {"agree": 2, "disagree": 0, "too_close_to_tell": 1}}, "HSE06 against r²SCAN": {"on_each_member's_sign": {"agree": 3, "disagree": 0}, "on_each_pair's_order": {"agree": 2, "disagree": 0, "too_close_to_tell": 1}, "mean_difference": 0.0233, "mean_absolute_difference_as_percent_of_the_mean_size": 1.7, "mean_absolute_difference_in_changes_between_members_as_percent_of_their_mean_size": 2.4}, "DD-PBE0 against r²SCAN": {"on_each_member's_sign": {"agree": 3, "disagree": 0}, "on_each_pair's_order": {"agree": 2, "disagree": 0, "too_close_to_tell": 1}, "mean_difference": 0.0333, "mean_absolute_difference_as_percent_of_the_mean_size": 2.4, "mean_absolute_difference_in_changes_between_members_as_percent_of_their_mean_size": 2.4}, "HISS against r²SCAN": {"on_each_member's_sign": {"agree": 3, "disagree": 0}, "on_each_pair's_order": {"agree": 2, "disagree": 0, "too_close_to_tell": 1}, "mean_difference": 0.113, "mean_absolute_difference_as_percent_of_the_mean_size": 8.2, "mean_absolute_difference_in_changes_between_members_as_percent_of_their_mean_size": 12.2}, "HSE06, relaxed against r²SCAN": {"on_each_member's_sign": {"agree": 3, "disagree": 0}, "on_each_pair's_order": {"agree": 2, "disagree": 0, "too_close_to_tell": 1}, "mean_difference": 0.0167, "mean_absolute_difference_as_percent_of_the_mean_size": 1.2, "mean_absolute_difference_in_changes_between_members_as_percent_of_their_mean_size": 2.4}}}, {"quantity": "the mean over sites of log10 of the rate per second of the lowest hop found at charge +1 (H moves among the metals), at 400 °C", "methods_and_checks": ["Plane-wave PAW DFT, in periodic amorphous cells of about 72 metal atoms that a learned potential quenched and r²SCAN relaxed. r²SCAN found the structures, and the hybrids are single points there. DD-PBE0 has 1/ε∞ of exact exchange, and HISS is a double range-separated hybrid. \"HSE06, relaxed\" is no single point, but has each structure converged again in HSE06. At each charge DFT relaxed starting structures about the site, and for a full shell that stayed there a learned potential proposed more. The lowest form at the site was taken, which needn't be the lowest in the cell. Where hops were searched, it then settled, step by step, into any lower minimum that it reaches with its electrons kept, either over less than 0.2 eV or, if that minimum is no hop away, by a way no higher than its lowest hop. Values are for the settled form unless they say otherwise. Only forms with the H on metal were searched, and a hydroxyl beside trapped electrons may lie lower. Further electrons count as the defect's if a metal within 4.2 Å of the H has a good share of them, so their trap may be a new bond beside it. Some starts at −1 moved metals or an O by 1 to 3 Å to make room for one, and how fast such a form arises is unknown. The learned potential followed up only the first round of those starts, and only where that gave a new or lower form. A hop moves an O or H by over 1.5 Å to another site, or changes what an H is bonded to. It keeps any trapped electrons at every minimum and saddle on its way, and in r²SCAN has a barrier back of at least 0.15 eV. Its barrier is r²SCAN's highest saddle over the start, with no zero-point energy or correction for images. Where it has several, those within 0.1 eV of that one were tested too, and some lower ones, as where its prefactor is large. Its rate adds the waiting time over any of them that lengthens the wait by a quarter or more in some method. An untested one may still be the slowest. A rate is along that one way, and counts no time in any minimum but the start. A hop's end may fall further. A single hop may be undone, so these aren't the activation energies of diffusion. A hop is a site's lowest of its sort in r²SCAN, even where the defect would sooner ionise. A site has no value where none of that sort was converged, and may have none where its search suggests a lower one, so those that have one needn't be typical. Nor has it one in a method in which the hop is shallow, with a filled level at its start or a counted saddle over the conduction edge or within 0.3 eV of it. Rates are from harmonic transition-state theory with quantum modes and no thermal expansion, times Skodje and Truhlar's tunnelling factor for a parabolic barrier. A prefactor is one saddle's rate divided by exp(−barrier/kT), so it includes the zero-point energy, which the barrier leaves out. Every method's rate has r²SCAN's prefactor, in which any other mode within 15 cm⁻¹ of zero counts as 15. Two sites of a cell that give the same values, as where they lead to one form, count once. The methods share their sites, so they can agree on a difference that is only the sites' scatter, and the margin is only about one standard error of a difference. Against the RPA at the same structures, 36 barriers of defects with H were on average 12% lower in r²SCAN, and 7 to 8% in HSE06 and DD-PBE0, while HISS's scattered by 12%. For 24 of bare vacancies, the root mean square difference was 5% in HSE06 and DD-PBE0, 10% in r²SCAN and 14% in HISS. Converged again in cells eight times as large, in r²SCAN at the lower cutoff, 61 barriers moved by 0.10 eV (root mean square; 12% of their mean), and most where the defect rearranges the film widely. Nine more had saddles whose filled level lay over r²SCAN's conduction edge or within 0.3 eV of it, and at least four of those ionised. Even with their electrons kept at the defect, the nine fell by 25% on average (17% in HSE06 at those structures), and two by over 75%. We found no measured barrier or rate that is known to be this defect's, so these values are unchecked. Models of films' anneals and transistors' drift that were built on like calculations have missed their tests against measurements."], "members": [{"member": "In:Ga:Zn = 2:0:1, cooled at 30 K/ps", "note": "Over 15 of 24 sites, with a standard error of about 0.80. In r²SCAN the defect would probably ionise first at 4 of them.", "r²SCAN": 4.2, "HSE06": 3.9, "DD-PBE0": 3.9, "HISS": 3.3, "HSE06, relaxed": 4.0}, {"member": "In:Ga:Zn = 2:1:1, cooled at 10 K/ps", "note": "Over 14 of 24 sites, with a standard error of about 1.09.", "r²SCAN": 0.9, "HSE06": 0.6, "DD-PBE0": 0.6, "HISS": -0.2, "HSE06, relaxed": 0.7}, {"member": "In:Ga:Zn = 2:3:1, cooled at 10 K/ps", "note": "Over 19 of 24 sites, with a standard error of about 1.05. In r²SCAN the defect would probably ionise first at 1 of them.", "r²SCAN": 3.5, "HSE06": 3.4, "DD-PBE0": 3.3, "HISS": 2.9, "HSE06, relaxed": 3.4}], "agreement": {"margin": 1.53, "all methods": {"on_each_member's_sign": {"agree": 2, "disagree": 0, "too_close_to_tell": 1}, "on_each_pair's_order": {"agree": 2, "disagree": 0, "too_close_to_tell": 1}}, "HSE06 against r²SCAN": {"on_each_member's_sign": {"agree": 2, "disagree": 0, "too_close_to_tell": 1}, "on_each_pair's_order": {"agree": 2, "disagree": 0, "too_close_to_tell": 1}, "mean_difference": -0.233, "mean_absolute_difference_as_percent_of_the_mean_size": 8.1, "mean_absolute_difference_in_changes_between_members_as_percent_of_their_mean_size": 6.1}, "DD-PBE0 against r²SCAN": {"on_each_member's_sign": {"agree": 2, "disagree": 0, "too_close_to_tell": 1}, "on_each_pair's_order": {"agree": 2, "disagree": 0, "too_close_to_tell": 1}, "mean_difference": -0.267, "mean_absolute_difference_as_percent_of_the_mean_size": 9.3, "mean_absolute_difference_in_changes_between_members_as_percent_of_their_mean_size": 3.0}, "HISS against r²SCAN": {"on_each_member's_sign": {"agree": 2, "disagree": 0, "too_close_to_tell": 1}, "on_each_pair's_order": {"agree": 2, "disagree": 0, "too_close_to_tell": 1}, "mean_difference": -0.867, "mean_absolute_difference_as_percent_of_the_mean_size": 30.2, "mean_absolute_difference_in_changes_between_members_as_percent_of_their_mean_size": 15.2}, "HSE06, relaxed against r²SCAN": {"on_each_member's_sign": {"agree": 2, "disagree": 0, "too_close_to_tell": 1}, "on_each_pair's_order": {"agree": 2, "disagree": 0, "too_close_to_tell": 1}, "mean_difference": -0.167, "mean_absolute_difference_as_percent_of_the_mean_size": 5.8, "mean_absolute_difference_in_changes_between_members_as_percent_of_their_mean_size": 3.0}}}]}